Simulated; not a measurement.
{"formula": "LaAuZn2", "space_group": "Cmcm", "property": "relaxed structure and formation energy", "method": {"name": "r²SCAN", "program": "our DFT code", "known_error": "On alloys and other crystals with few anions or none in our tests, it missed measured formation enthalpies by 0.05 eV per atom and volumes by 1.5% on average. Its competing phases and elements may have used any of our builds. Put on one zero, their energies agreed within 0.13 meV per atom in nine of ten, but about one magnetic run in fifty ended in another state."}, "notes": ["A learned potential took the relaxation's first steps, and DFT finished it. No distortion of lower symmetry was looked for, except any that an order of spins or orbitals brings, so the crystal may be unstable against one.", "The values with spin–orbit coupling rest on a further run, with no atom moved. All the others leave it out. In our tests on six compounds, our DFT code and VASP differed by 0.01 eV per atom on average in the coupling's effect on the formation energy.", "The hull is built from a list of measured and predicted phases of these elements, in the same method. Most of those were relaxed by a learned potential and then loosely by DFT, which in a few left the potential's cell as it was.", "In our tests the cohesive energies of 22 transition metals missed by 0.4 eV per atom on average, and a compound carries its elements' errors in proportion.", "The states at the Fermi level are averaged over about 0.1 eV.", "The formation energy is relative to double hcp La, fcc Au and hcp Zn."], "values": {"formation_energy_eV_per_atom": -0.576, "energy_above_hull_meV_per_atom": 19, "cohesive_energy_eV_per_atom": 3.15, "band_gap_eV": 0.0, "states_at_fermi_level_per_eV_per_atom": 0.56, "unenhanced_sommerfeld_coefficient_mJ_per_K2_per_mol_of_atoms": 1.32, "density_g_per_cm3": 9.43, "volume_Å3_per_atom": 20.54, "magnetic_order": "none", "formation_energy_with_spin_orbit_eV_per_atom": -0.594, "band_gap_with_spin_orbit_eV": 0.0, "states_at_fermi_level_with_spin_orbit_per_eV_per_atom": 0.53, "dimensions_of_bonding": 3, "is_polar": false, "nearest_neighbours_Å": {"Zn–Zn": 2.55, "Au–Zn": 2.79, "La–Au": 3.05}, "neighbours": {"La": "5 Au (1 at 3.05, 2 at 3.12 and 2 at 3.60 Å), 10 Zn (2 at 3.17, 4 at 3.19 and 4 at 3.46 Å) and 2 La at 3.94 Å", "Au": "6 Zn (4 at 2.79 and 2 at 2.80 Å) and 5 La (1 at 3.05, 2 at 3.12 and 2 at 3.60 Å)", "Zn": "2 Zn at 2.55 and 2.64 Å, 3 Au (2 at 2.79 and 1 at 2.80 Å) and 5 La (1 at 3.17, 2 at 3.19 and 2 at 3.46 Å)"}, "lowest_mixture_of_other_formulas": [{"formula": "La3Au4Zn2", "space_group": "C2/m", "share_of_atoms": 0.422, "formation_energy_eV_per_atom": -0.798, "structure_is_from": "OQMD"}, {"formula": "La3Zn22", "space_group": "I4_1/amd", "share_of_atoms": 0.391, "formation_energy_eV_per_atom": -0.314, "structure_is_from": "the Materials Project"}, {"formula": "LaAuZn", "space_group": "Pnma", "share_of_atoms": 0.188, "formation_energy_eV_per_atom": -0.725, "structure_is_by_analogy": true}], "energy_above_that_mixture_meV_per_atom": 19}, "structure": {"cell": {"a": 4.679, "b": 10.236, "c": 6.861}, "sites": [["La", "4c", 0, 0.0947, 0.25], ["Au", "4c", 0, 0.797, 0.25], ["Zn", "8f", 0, 0.3785, 0.0638]], "relaxed_in": "r²SCAN", "before_relaxation": {"source": "a calculated one from the Alexandria database", "space_group": "Cmcm", "cell": {"a": 4.706, "b": 10.312, "c": 6.928}, "sites": [["La", "4c", 0, 0.0936, 0.25], ["Au", "4c", 0, 0.7959, 0.25], ["Zn", "8f", 0, 0.3781, 0.062]]}}, "notes_on_the_results": {"notes": ["Learned potentials relaxed some other structures of this formula and put them higher, and DFT didn't calculate them. The nearest is in space group Fm-3m, and is estimated to lie about 145 meV per atom higher.", "The relaxed crystal is itself among the listed phases, one from Alexandria.", "No lower state came from starting with parallel or opposed spins."]}, "run_times": {"relaxation_and_ground_state": ["The learned potential PET-MAD, first guess at the structure, which DFT may not use (8 atoms): 12 s on 4 vCPUs (Intel Xeon).", "Our DFT code, r²SCAN single point, 7 runs (8 atoms): from 12 s (192 k-points, light settings) to 27 s (576 k-points) on 4 vCPUs (AMD EPYC), summing to 2.2 min.", "Our DFT code, r²SCAN single point, 4 runs (16 atoms, 96 k-points, spin-polarised, light settings): 13 to 16 s each on 16 vCPUs (AMD EPYC), summing to 58 s.", "Our DFT code, r²SCAN relaxation (8 atoms, 240 k-points, 6 steps): 10 s on 16 vCPUs (AMD EPYC).", "Our DFT code, r²SCAN single point with band energies (8 atoms, 300 k-points, bands at 262 k-points): 13 s on 16 vCPUs (AMD EPYC).", "Our DFT code, r²SCAN single point with density of states (8 atoms, 144 k-points, 1,152-point k-mesh for the density of states): 11 s on 16 vCPUs (AMD EPYC).", "Our DFT code, r²SCAN+SOC single point with density of states (8 atoms, 144 k-points, 1,152-point k-mesh for the density of states): 27 s on 16 vCPUs (AMD EPYC).", "Together these used 41 vCPU-minutes."]}}